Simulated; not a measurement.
{"formula": "FrBiPo2", "space_group": "R-3m", "property": "refractive index and optical absorption", "method": {"name": "r²SCAN+rVV10 by independent particles, moved to HSE06's gap, without excitons, local fields, phonons or spin–orbit coupling", "program": "dft", "known_error": "In our test on PbTe, whose gap spin–orbit coupling nearly closes, this method falsely made it a solar cell of 28% efficiency."}, "notes": ["If p, d or f levels of Bi and Po form a band edge, spin–orbit coupling mixes them, which can shrink the spread between polarisations.", "The onsets share the error of HSE06's gap. In our tests on 56 compounds of Tl, Pb or Bi, HSE06 without spin–orbit coupling missed the measured gap by 0.5 eV on average, and was usually too wide.", "Coordinates of k are in the reciprocal axes of the conventional cell.", "The remaining notes are on the crystal's structure and ground state.", "Nearly all the compounds of Fr and Po from which the hull is built are copies of like elements' compounds, so a missing competing phase is likelier than usual.", "Without spin–orbit coupling, the gap in r²SCAN+rVV10 of a compound of Pb, Bi or Po can be far wider than the real one, as it is in PbTe and Bi₂Te₃.", "With spin–orbit coupling a gap in r²SCAN+rVV10 is usually too narrow, so it needn't be nearer the real one than the gap without."], "caution": "Some of these results are doubtful; see the notes after them.", "values": {"refractive_index_at_long_wavelengths": 3.78, "electronic_permittivity": 14.3, "refractive_index_at_589_nm": 4.63, "refractive_index_at_589_nm_by_polarisation": {"across c": 4.78, "along c": 4.41}, "birefringence_at_long_wavelengths": 0.562, "birefringence_at_589_nm": 0.374, "abbe_number": null, "onset_of_direct_absorption_at_1_per_μm_eV": 1.01, "onset_above_band_gap_eV": 0.19, "onset_of_direct_absorption_at_10_per_μm_eV": 1.48, "direct_absorption_at_589_nm_per_μm": 32, "efficiency_of_an_ideal_solar_cell_0.5_μm_thick_by_direct_absorption_percent": 23.3}, "structure": {"cell": {"a": 4.685, "c": 27.758}, "sites": [["Fr", "3a", 0, 0, 0], ["Bi", "3b", 0, 0, 0.5], ["Po", "6c", 0, 0, 0.231]], "relaxed_in": "r²SCAN+rVV10", "starting_structure": "a guess, made by putting other elements into another crystal's structure, with its cell estimated from like compounds, by learned potentials and a fit to DFT's volumes"}, "ground_state": {"method": "r²SCAN+rVV10", "program": "dft", "energy_above_hull_meV_per_atom": 0, "magnetic_order": "none"}, "notes_on_the_results": {"notes": ["Spin–orbit coupling takes much of HSE06's gap, so this spectrum, which lacks it, may be far from the real one.", "Every transition is moved up by 0.14 eV, which makes the least direct gap 0.98 eV, as in HSE06. The band gap in HSE06 is 0.82 eV, and without phonons nothing is absorbed between the two.", "The transition across r²SCAN+rVV10's least direct gap, at the zone-boundary point k = (0, 0, 1.5), is allowed: its Kane energy 2|p|²/m is 8.78 eV, as a mean over polarisations (13 across c and 0.00 along c). That is summed over the 2 transitions within about 0.03 eV of the lowest.", "Some polarisation reaches 1 per μm at 1.00 eV, and at 1.38 eV all of them do, a spread of 0.38 eV. By axis, it is first reached at 1.00 eV across c and 1.38 eV along c.", "Up to 8 eV, the mean ε₂, smoothed by 0.1 eV, has a peak of 22 at 2.6 eV.", "Light of 589 nm lies above the direct gap, so the index there is the real part of a complex one, which we haven't tested and which can change fast with the wavelength. The mean index doesn't rise from 656 nm to 486, where it is 4.46 and 4.30, so it has no Abbe number.", "Sunlight (AM1.5G) offers 53.1 mA/cm² above the band gap of 0.82 eV, of which a film 500 nm thick on a mirror, with no reflection at its front, absorbs 47.3 by direct transitions. With only the radiative loss of a perfect absorber with that gap, a film's efficiency would be 23.3%.", "Spin–orbit coupling, which is left out, leaves little or no band gap, and may move the onsets too. A solar cell's efficiency could be far from this one.", "The remaining notes are on the crystal's structure and ground state.", "Spin–orbit coupling takes the ground state's density of states at the Fermi level from 0.00 to 0.09 per eV per atom."]}, "run_times": {"this_property": ["HSE06 single point with band energies (4 atoms, 100 k-points, bands at 5 k-points): 53 s on 16 vCPUs (Intel Xeon).", "r²SCAN+rVV10 single point with independent-particle optics, 2 runs (4 atoms, 242 k-points): 30 s (1 k-point for the optics, 9 empty bands) and 15 min (30 empty bands, k·p interpolation between the k-points) on 4 vCPUs (Intel Xeon).", "Together these used 76 vCPU-minutes."]}}